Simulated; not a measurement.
{"formula": "Nd2Ir2O7", "space_group": "Fd-3m", "property": "Mössbauer parameters", "of": {"nucleus": "193Ir"}, "method": {"name": "r²SCAN", "program": "our DFT code", "known_error": "In our tests its isomer shifts missed 7 measured ones by 0.12 mm/s on average, of a range of 2.5, but none was in an alloy."}, "notes": ["The parameters are for atoms at rest. They are calculated with harder PAW data than usual. Velocities are for the γ ray of 73 keV. The splitting has the sign of eQVzz, for the ground level's tabulated quadrupole moment Q of +751 mb (Stone, IAEA, INDC(NDS)-0833, 2021).", "The hyperfine field rests on the calculated magnetic order, leaves out its orbital and dipolar parts, which can be as large, and isn't given as a value. It has hardly been tested at this nucleus, and may be several times off.", "The isomer shift is against Ir metal, from the density at the nucleus by a straight line that is fitted to the measured shifts of 7 sites. So few sites make the known error itself unsure, and five of them are complex ions, which we calculated in salts of our own choice. We have compared this nucleus's splitting with measurement in only one oxide, where they agreed. Any hyperfine field from the 4f moments of Nd is left out.", "Spin–orbit coupling is left out, which can move the gradients at and beside Ir. In our tests it moved some heavy elements' by next to nothing, and Bi's in Bi₂Se₃ by over half.", "The gradients are those of the magnetic state, whose order, uneven filling of the orbitals or slight distortion can give a site a gradient or an asymmetry that the structure's symmetry forbids.", "In our repeats, our DFT code's and VASP's largest splittings of this nucleus differed by over a quarter in 8 of 34 crystals.", "The gradient at Ir depends on how its open d shell is filled, which spin–orbit coupling, left out here, can change. In our tests on four salts of Fe with nearly degenerate d orbitals, the splittings were mostly 1.6 to 3 times too large.", "The remaining notes are on the crystal's structure and ground state.", "Nd is calculated as trivalent, with its 4f electrons held in the core, so their moment and levels are left out. Its PAW file is pslibrary's, regenerated with an added f projector that was set by agreement with VASP.", "Without a U, r²SCAN can turn an insulating oxide or halide with moments into a metal.", "r²SCAN can give a metal moments that are too large, or that the real one lacks, and can choose the wrong order."], "caution": "The crystal's structure or ground state is in some doubt; see the notes after the results.", "structure": {"origin_choice": 2, "cell": {"a": 10.395}, "sites": [["Nd", "16c", 0, 0, 0], ["Ir", "16d", 0.5, 0.5, 0.5], ["O", "8a", 0.125, 0.125, 0.125], ["O", "48f", 0.4186, 0.125, 0.125]], "relaxed_in": "r²SCAN", "starting_structure": "a calculated one from the Materials Project"}, "values": {"sites": {"Ir": {"isomer_shift_mm_per_s": -1.25, "contact_hyperfine_field_T": null}}}, "ground_state": {"method": "r²SCAN", "program": "our DFT code", "energy_above_hull_meV_per_atom": 1, "magnetic_order_without_4f_moments": "ferromagnetic", "kind_of_order_is_decided_in_this_method": false}, "notes_on_the_results": {"notes": ["At Ir the calculation gives a contact hyperfine field of −34.2 T, counted as positive along the crystal's net spin moment.", "By Löwdin's projections, Ir's d orbitals hold 7.02 electrons, and dxy + dx²−y² − (dxz + dyz)/2 − dz² is −0.37, with z along the axis of Vzz. These counts move charge from anions to cations, so they compare only between sites with like neighbours, and to about 0.03 electron. A positive imbalance makes Vzz more positive, but uneven p orbitals, which aren't counted, often outweigh it.", "The remaining notes are on the crystal's structure and ground state.", "The magnetic order is undecided, since the lowest states are too close to rank with confidence.", "The Ir ions lie on a symmetry axis and, by a rough count from the net moment, may have their d level partly filled, and no run started from a Jahn–Teller distortion that alternates from ion to ion. So r²SCAN could have missed a gap that needs such a distortion, or an order of the orbitals or charges.", "The ground state leaves out spin–orbit coupling, which is strong on Ir, and can change or remove the moments, and with them the order and any gap.", "A further run with spin–orbit coupling ended with markedly other moments than the ground state's, which may or may not be the coupling's doing."]}, "run_times": {"this_property": ["Our DFT code, r²SCAN single point with electric field gradients, 2 runs (22 atoms, spin-polarised, 800 eV cutoff): 3.7 min (7×7×7 k-mesh) and 6.0 min (9×9×9 k-mesh) on 16 vCPUs (AMD EPYC).", "Our DFT code, r²SCAN single point, 2 runs (22 atoms, 432 k-points, spin-polarised): 27 to 30 s each on 16 vCPUs (AMD EPYC).", "Together these used 2.9 vCPU-hours."]}}